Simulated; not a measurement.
{"formula": "Mg3IrAg", "space_group": "Cmcm", "property": "relaxed structure and formation energy", "method": {"name": "r²SCAN", "program": "our DFT code", "known_error": "On alloys and other crystals with few anions or none in our tests, it missed measured formation enthalpies by 0.05 eV per atom and volumes by 1.5% on average. Its competing phases and elements may have used any of our builds. Put on one zero, their energies agreed within 0.13 meV per atom in nine of ten, but about one magnetic run in fifty ended in another state."}, "notes": ["A learned potential took the relaxation's first steps, and DFT finished it. No distortion of lower symmetry was looked for, except any that an order of spins or orbitals brings, so the crystal may be unstable against one.", "The values with spin–orbit coupling rest on a further run, with no atom moved. All the others leave it out. In our tests on six compounds, our DFT code and VASP differed by 0.01 eV per atom on average in the coupling's effect on the formation energy.", "The hull is built from a list of measured and predicted phases of these elements, in the same method. Most of those were relaxed by a learned potential and then loosely by DFT, which in a few left the potential's cell as it was.", "In our tests the cohesive energies of 22 transition metals missed by 0.4 eV per atom on average, and a compound carries its elements' errors in proportion.", "The states at the Fermi level are averaged over about 0.1 eV.", "A label such as Mg1 counts that element's sites, in the structure's order.", "The formation energy is relative to hcp Mg, fcc Ir and fcc Ag.", "Our list of phases has no other structure of this formula, so none was compared."], "structure": {"cell": {"a": 4.607, "b": 16.117, "c": 4.604}, "sites": [["Mg", "4c", 0, 0.0598, 0.25], ["Mg", "4c", 0, 0.2486, 0.25], ["Mg", "4c", 0, 0.4341, 0.25], ["Ir", "4c", 0, 0.8511, 0.25], ["Ag", "4c", 0, 0.6568, 0.25]], "relaxed_in": "r²SCAN", "before_relaxation": {"source": "a calculated one from the Alexandria database", "space_group": "Cmcm", "cell": {"a": 4.665, "b": 16.099, "c": 4.664}, "sites": [["Mg", "4c", 0, 0.0586, 0.25], ["Mg", "4c", 0, 0.2483, 0.25], ["Mg", "4c", 0, 0.4347, 0.25], ["Ir", "4c", 0, 0.8526, 0.25], ["Ag", "4c", 0, 0.6563, 0.25]]}}, "values": {"formation_energy_eV_per_atom": -0.259, "energy_above_hull_meV_per_atom": 47, "cohesive_energy_eV_per_atom": 3.28, "band_gap_eV": 0.0, "states_at_fermi_level_per_eV_per_atom": 0.34, "unenhanced_sommerfeld_coefficient_mJ_per_K2_per_mol_of_atoms": 0.81, "density_g_per_cm3": 7.25, "volume_Å3_per_atom": 17.09, "magnetic_order": "none", "formation_energy_with_spin_orbit_eV_per_atom": -0.246, "band_gap_with_spin_orbit_eV": 0.0, "states_at_fermi_level_with_spin_orbit_per_eV_per_atom": 0.34, "dimensions_of_bonding": 3, "is_polar": false, "nearest_neighbours_Å": {"Mg–Ir": 2.66, "Mg–Ag": 2.73}, "neighbours": {"Mg1": "2 Ir at 2.71 Å, 2 Ag at 2.78 Å and 9 Mg at 3.00 to 3.26 Å", "Mg2": "4 Ag (2 at 2.74 and 2 at 2.76 Å), 4 Ir (2 at 2.81 and 2 at 2.83 Å) and 6 Mg (1 at 2.99, 1 at 3.04 and 4 at 3.26 Å)", "Mg3": "2 Ir at 2.66 Å, 2 Ag at 2.73 Å and 9 Mg at 2.99 to 3.26 Å", "Ir": "8 Mg at 2.66 to 2.83 Å and 1 Ag at 3.13 Å", "Ag": "8 Mg at 2.73 to 2.78 Å and 1 Ir at 3.13 Å"}, "lowest_mixture_of_other_formulas": [{"formula": "Mg3Ir", "space_group": "P6_3cm", "share_of_atoms": 0.4, "formation_energy_eV_per_atom": -0.35, "structure_is_from": "the Materials Project"}, {"formula": "Mg2IrAg", "space_group": "P4/mmm", "share_of_atoms": 0.4, "formation_energy_eV_per_atom": -0.308, "structure_is_from": "OQMD"}, {"formula": "MgAg", "space_group": "Pm-3m", "share_of_atoms": 0.2, "formation_energy_eV_per_atom": -0.211, "structure_is_from": "the Materials Project"}], "energy_above_that_mixture_meV_per_atom": 47}, "notes_on_the_results": {"notes": ["No lower state came from starting with parallel or opposed spins."]}, "run_times": {"relaxation_and_ground_state": ["The learned potential PET-MAD, first guess at the structure, which DFT may not use (10 atoms): 11 s on 4 vCPUs (AMD EPYC).", "Our DFT code, r²SCAN single point, 9 runs (10 atoms): from 9 s (240 k-points, light settings) to 26 s (216 k-points, spin-polarised, light settings) on 4 vCPUs (AMD EPYC), summing to 2.3 min.", "Our DFT code, r²SCAN single point, 4 runs (20 atoms, spin-polarised, light settings): from 16 s (120 k-points) to 32 s (144 k-points) on 16 vCPUs (AMD EPYC), summing to 86 s.", "Our DFT code, r²SCAN relaxation, 2 runs (10 atoms): 12 s (224 k-points, 6 steps) and 12 s (540 k-points, 4 steps) on 16 vCPUs (AMD EPYC).", "Our DFT code, r²SCAN single point with band energies (10 atoms, 280 k-points, bands at 228 k-points): 10 s on 16 vCPUs (AMD EPYC).", "Our DFT code, r²SCAN single point with density of states (10 atoms, 100 k-points, 800-point k-mesh for the density of states): 9 s on 16 vCPUs (AMD EPYC).", "Our DFT code, r²SCAN+SOC single point with density of states (10 atoms, 100 k-points, 800-point k-mesh for the density of states): 25 s on 16 vCPUs (AMD EPYC).", "Together these used 51 vCPU-minutes."]}}